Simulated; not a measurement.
{"formula": "Ba2SrSnS4", "space_group": "Imma", "property": "spin–orbit splittings at the band edges", "method": {"name": "r²SCAN with spin–orbit coupling", "program": "dft", "known_error": "In our tests on 11 semiconductors with no atom heavier than tellurium, r²SCAN's split-off energies were typically 5% under the measured ones (in Carrier and Wei, arXiv:cond-mat/0403409), while its gaps are usually too narrow, and its spin splittings have had only one test against measurement (Sakano et al., arXiv:1205.3005)."}, "notes": ["The bands, and so the gap, were made self-consistent with spin–orbit coupling, with no atom moved.", "The crystal has an inversion, which with time reversal keeps every level twofold, so no band's spins are split.", "Coordinates of k are in the reciprocal axes of the conventional cell.", "The remaining notes are on the crystal's structure and ground state.", "The gap in r²SCAN+rVV10 is typically 20 to 30% too narrow, by our tests."], "structure": {"cell": {"a": 8.696, "b": 8.728, "c": 12.313}, "sites": [["Ba", "4a", 0, 0, 0], ["Ba", "4c", 0.25, 0.25, 0.25], ["Sr", "4d", 0.25, 0.25, 0.75], ["Sn", "4b", 0, 0, 0.5], ["S", "8h", 0, 0.0099, 0.7441], ["S", "8i", 0.2388, 0.25, 0.505]], "relaxed_in": "r²SCAN+rVV10", "starting_structure": "a calculated one from the Alexandria database"}, "values": {"r²SCAN_gap_without_the_coupling_eV": 1.88, "r²SCAN_gap_with_the_coupling_eV": 1.88, "valence_top_at": "zone-boundary point k = (0.5, 0, 0.5)", "conduction_bottom_at": "Γ", "valence_spin_splitting_meV": 0, "valence_spin_splitting_coefficient_α_eV_Å": 0, "conduction_spin_splitting_meV": 0, "conduction_spin_splitting_coefficient_α_eV_Å": 0}, "ground_state": {"method": "r²SCAN+rVV10", "program": "dft", "energy_above_hull_meV_per_atom": 79, "magnetic_order": "none"}, "notes_on_the_results": {"notes": ["Without the coupling, the conduction edge at Γ has three levels within 171 meV. With it, the second pair of levels there lies 154 meV higher than the first, and the third 171 meV higher. The closest fit to one threefold level has a split-off energy of 3.4 meV. That doesn't count as a value, since unrelated levels can fit so small an energy by chance.", "Without the coupling, the valence edge isn't a threefold level that lies clear of the other bands, so it gets no split-off energy."]}, "run_times": {"this_property": ["r²SCAN single point, 2 runs (16 atoms): 10 s (3×3×3 k-mesh) and 25 s (108 k-points) on 4 vCPUs (AMD EPYC).", "r²SCAN single point with band energies, 2 runs (16 atoms, 3×3×3 k-mesh): 11 s (bands at 37 k-points) and 15 s (bands at 56 k-points) on 16 vCPUs (AMD EPYC).", "r²SCAN+SOC single point with band energies (16 atoms, 3×3×3 k-mesh, with a search for the band edges over many further k-points): 18 s on 16 vCPUs (AMD EPYC).", "Together these used 14 vCPU-minutes."]}}